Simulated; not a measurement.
{"fragment": "Al(CH3)2Cl", "formula": "AlC2H6Cl", "covered_by": "(Cp)*, 5 in the cell, or 3.1 a nm²", "abbreviations": {"Cp": "cyclopentadienyl, C5H5"}, "face": "RuAl(100)", "about": "Part of a network of reactions for the thermal atomic layer deposition of RuAl on itself. The slab was cut from the crystal at rev-vdW-DF2's lattice (a = 2.993 Å), and is 8.8 Å thick, with its lowest 57% of atoms held and Al outermost. In rev-vdW-DF2 it had the lowest surface energy of 8 endings of 5 low-index faces that aren't polar, each in its smallest cell, at chemical potentials midway between those of the film's equilibria with its two neighbouring solids. In rev-vdW-DF2's tests of this slab with Cl, CO and an adatom, a finer k-mesh than the energies' moved an energy of adsorption by up to 0.02 eV (0.9%), a wider cell (where the site was the same) by 0.02 eV (0.9%), and more held layers by 0.02 eV (1.2%), where the percentages are of those energies' mean size.", "method": "Plane-wave PAW DFT in our DFT code. rev-vdW-DF2 made the structures and vibrations, from starts that learned potentials proposed, and r²SCAN+rVV10, optB88-vdW and RPBE are single points on those structures. optB88-vdW is close kin to rev-vdW-DF2, so their agreement shows little. RPBE has no dispersion, so it binds large fragments too weakly, to the slab and to each other. A star marks what is adsorbed. Energies are electronic, with no zero-point energy unless they say so. PET-MAD ran with D3 dispersion. The slab is Al72Ru54, with its lowest 72 atoms held, in a cell of 1.61 nm² by 30 Å, with a dipole correction. Its k-mesh is 2×2 shifted for structures and 3×3 for energies, which are extrapolated from a Gaussian smearing of 0.2 eV. Each energy had a search for lower electronic states. rev-vdW-DF2's also tested for a magnet, and the other methods have spin only where it found one. In a bond or a structure the slab's atoms are marked (s) and the layer's (l), and z is from the slab's highest atom under the layer alone. Atoms count as bonded within 1.22 times the sum of their covalent radii plus 0.1 Å, and hollows of different stacking aren't told apart. Wavenumbers are with the slab held still, so by the reduced mass the stretch of a bond to one of its atoms is too low, by up to about half where that atom is much the lighter. The layer is held still too, so the stretch of a heavy atom's bond to one of its light atoms can be several times too low. The layer's copies are spectators, and whatever the equation names is added to them. Every structure has that same count, which stay whole on the slab but are arranged anew, and its energy is taken against the layer alone, as its own search arranged it, which needn't be the lowest way. What is added can squeeze the spectators into the rest of a small cell, which can cost more than on a wide face at this coverage. Only a metal atom that is added, bare or in a complex, may bond to spectators, and not if one of its ligands is their like. Any other bond to one counts as another species, and so as another step. Whether such a layer would form, or last at a process's temperature, isn't tested here.", "the_layer_alone_in_rev-vdW-DF2": {"copies_by_their_bonds": {"C to 1 Al": 3, "C to 1 Al (×2)": 2}}, "known_errors": ["Against 9 binding energies of H, O and small molecules on Ru, Rh and Ir, derived from measurements, the mean absolute error was 0.33 eV (29% of the mean size) in rev-vdW-DF2, 0.49 (43%) in r²SCAN+rVV10, 0.33 (29%) in optB88-vdW and 0.29 (25%) in RPBE. In rev-vdW-DF2, all of them were too strong. RPBE's error is mostly that of NH₃ and two alkanes, which it binds too weakly or not at all. In rev-vdW-DF2, 7 differences between them of over 0.2 eV (0.61 on average) were 25% off, and 100% had the right sign. So rev-vdW-DF2 missed our pass mark (0.2 eV and 25%, with differences under 50% off and 85% right in sign). Trends between faces are barely tested. No measured case had a halogen, a precursor or a large ligand, or was on Mo or a compound.", "In all 26 whole reactions that were checked against tabulated enthalpies (of metal halides, carbonyls and RuO₄), all four methods put the way from the gaseous precursor to the film too far uphill, by a mean 1.6 to 1.9 eV a molecule (47% to 57% of the mean size). Their spread doesn't show this error, and how it's shared among the steps is unknown.", "That check is of clean faces. Among spectators only two values were checked, water's binding among O on Ru and CO's barrier to burning among O on Rh (with 0.44 of a layer, against the measured 0.5), and the mean absolute error was 0.18 eV (20% of the mean size) in rev-vdW-DF2, 0.33 (37%) in r²SCAN+rVV10, 0.18 (21%) in optB88-vdW and 0.27 (30%) in RPBE. These are too few for a pass.", "A lower arrangement may exist. A fragment that is no step's reactant has seldom had such a start.", "Of 161 random states and tops on covered faces, a search twice as long from another seed found one lower by over 0.1 eV for 29 (18%), by 1.12 eV at most, and only a higher one for 25. It found one for 1 of the 2 that had none.", "In 14 random cases with no spin in the narrower cells, VASP's r²SCAN+rVV10 gave the saddles' heights over their two ends within 0.008 eV of this program's on average (1.0% of their mean size), and 0.04 eV at worst."], "search": "The learned potential PET-MAD relaxed 56 starts, and then 32 changes to the lowest. The starts brought the free molecule down onto the layer or into a hole in it, or took its poses from the clean face, so a lower form may lie behind a barrier. Some were set aside, as a spectator rose out of contact with the slab (1 start). Another learned potential relaxed the lowest again. DFT relaxed 4 of the proposed structures.", "reaction": "Al(CH3)2Cl(g) → Al(CH3)2Cl*", "its_energy_eV": {"covered": {"rev-vdW-DF2": -0.87, "r²SCAN+rVV10": -1.0, "optB88-vdW": -0.99, "RPBE": -0.11, "range": "0.89 eV, 120% of their mean size (0.13 eV without RPBE)", "signs": "agree"}, "clean": {"rev-vdW-DF2": -1.77, "r²SCAN+rVV10": -1.95, "optB88-vdW": -1.79, "RPBE": -0.88}}, "rise_from_the_clean_face_eV": {"rev-vdW-DF2": 0.91, "r²SCAN+rVV10": 0.95, "optB88-vdW": 0.8, "RPBE": 0.77, "range": "0.18 eV, 21% of their mean size (0.15 eV without RPBE)", "signs": "agree"}, "in_rev-vdW-DF2": {"bonded": "it lies clear of the slab; Al to a spectator's C", "bonded_on_the_clean_face": "Al to 4 Al and 1 Ru; C to 1 Al; Cl to 1 Al", "bonds_to_the_slab_Å": "none, and the nearest contact is 5.08 Å", "own_bonds_Å": {"Al1–C2": 1.96, "Al1–C6": 1.97, "Al1–Cl10": 2.19}, "bader_charge_e": -0.03, "bader_charges_e": {"Al1": 2.28, "C2": -0.69, "C6": -0.7, "Cl10": -0.83}, "work_function_eV": {"the_layer_alone": 4.07, "with_it": 4.48}, "wavenumbers_cm-1": "28 46 58 80 91 118 121 145 165 172 197 390 567 593 616 677 680 712 1180 1186 1403 1405 1408 1412 2917 2926 2981 2994 3011 3011", "to_the_nearest_spectators_Å": ["Al1–C(l) 2.39", "Cl10–H(l) 2.71", "Cl10–H(l) 2.90"], "structure_Å": "Al1 0.00 0.00 5.43; C2 0.47 -1.25 6.87; H3 -0.12 -1.01 7.77; H4 1.53 -1.19 7.15; H5 0.25 -2.29 6.60; C6 0.37 1.93 5.59; H7 1.38 2.20 5.24; H8 0.31 2.24 6.64; H9 -0.35 2.55 5.03; Cl10 -1.95 -0.47 4.55; C(l) 1.74 -0.66 3.92; H(l) -1.57 1.28 2.52; H(l) -1.82 -2.76 2.76"}, "notes": ["Some of the clean face's values are from a cell of another width.", "Al(CH3)2Cl* is bound differently on the clean face (Al to 4 Al and 1 Ru; C to 1 Al; Cl to 1 Al), so the two faces' values are of unlike states."], "run_times": ["a search for a fragment's layers with the learned potential PET-MAD (226 atoms): 6,252 s on 16 vCPUs (AMD EPYC).", "anneals by molecular dynamics, and relaxations with a learned potential, and not DFT (176 atoms): 105 s on one shared H100.", "relaxations with a learned potential, and not DFT, 2 runs (176 to 186 atoms): 3 to 4 s each on one shared H100.", "rev-vdW-DF2 relaxation of a slab in our DFT code, 8 runs (176 to 186 atoms): 380 to 1,237 s each on 16 vCPUs (AMD EPYC, Intel Xeon).", "rev-vdW-DF2 single point on a slab in our DFT code, with a search for lower electronic states, 6 runs (176 to 186 atoms): 47 to 1,096 s each on 16 vCPUs (AMD EPYC, Intel Xeon).", "a search for a fragment's poses with the learned potential PET-MAD (136 atoms): 870 s on 16 vCPUs (AMD EPYC).", "a search for a fragment's poses among spectators with the learned potential PET-MAD (186 atoms): 2,119 s on 16 vCPUs (AMD EPYC).", "r²SCAN+rVV10 single point on a slab in our DFT code, with a search for lower electronic states, 4 runs (176 to 186 atoms): 255 to 402 s each on 16 vCPUs (AMD EPYC).", "optB88-vdW single point on a slab in our DFT code, with a search for lower electronic states, 4 runs (176 to 186 atoms): 91 to 329 s each on 16 vCPUs (AMD EPYC, Intel Xeon).", "RPBE single point on a slab in our DFT code, with a search for lower electronic states, 4 runs (176 to 186 atoms): 84 to 169 s each on 16 vCPUs (AMD EPYC, Intel Xeon).", "rev-vdW-DF2 force constants of an adsorbate by finite differences in our DFT code, 2 runs (186 atoms): 999 to 1,061 s each on 16 vCPUs (AMD EPYC).", "rev-vdW-DF2 relaxation with a molecule's height held in our DFT code, with the learned potential PET-MAD choosing the steps, 2 runs (186 atoms): 406 to 990 s each on 16 vCPUs (AMD EPYC, Intel Xeon)."]}